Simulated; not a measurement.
{"formula": "Cs2Er2PaS6", "space_group": "C2/m", "property": "refractive index and optical absorption", "method": {"name": "r²SCAN+rVV10 by independent particles, moved to HSE06's gap, without excitons, local fields, phonons or spin–orbit coupling", "program": "our DFT code", "known_error": "We have no test on magnets or with 4f electrons held in the core, and in our tests on 54 other crystals with direct gaps over 1.2 eV, it missed the refractive index measured below the gap by 3% on average."}, "notes": ["Spin–orbit coupling, which is left out, splits a partly filled f shell, and may change the gap and this spectrum markedly.", "The onsets share the error of HSE06's gap. We have no test on such magnets, and in our tests on four magnetic dioxides of actinides HSE06 missed the measured gap by 0.3 eV on average.", "Coordinates of k are in the reciprocal axes of the conventional cell.", "The remaining notes are on the crystal's structure and ground state.", "Few compounds of Pa have been made, so a missing competing phase is likelier than usual.", "Er is calculated as trivalent, with its 4f electrons held in the core, so their moment and levels are left out. Its PAW file is pslibrary's, regenerated with an added f projector that was set by agreement with VASP.", "A partly filled 5f shell has several states in r²SCAN, and a calculation can end in one that is up to 0.1 eV per atom above the lowest, with another gap and another ranking of the magnetic orders.", "r²SCAN puts the filled 5f levels of protactinium too high and the empty ones too low, so the real gap may be much wider than r²SCAN's.", "The ground state's values with spin–orbit coupling are our DFT code's without it, plus the changes that VASP finds in r²SCAN, since our DFT code can't add it with our PAW files that hold 4f electrons in the core.", "r²SCAN+rVV10 can choose the wrong magnetic order, or give one to a crystal that really has none."], "caution": "Some of these results are doubtful; see the notes after them.", "structure": {"cell": {"a": 6.917, "b": 12.003, "c": 8.497, "beta": 105.92}, "sites": [["Cs", "4g", 0, 0.1675, 0], ["Er", "4h", 0, 0.3336, 0.5], ["Pa", "2c", 0, 0, 0.5], ["S", "4i", 0.2748, 0, 0.3213], ["S", "8j", 0.227, 0.1677, 0.6784]], "relaxed_in": "r²SCAN+rVV10", "starting_structure": "a calculated one from the Alexandria database"}, "values": {"refractive_index_at_long_wavelengths": 2.1, "electronic_permittivity": 4.41, "refractive_index_at_589_nm": 2.33, "refractive_index_at_589_nm_by_polarisation": {"perpendicular to the ab plane": 2.08, "along a": 2.44, "along b": 2.45}, "birefringence_at_long_wavelengths": 0.136, "birefringence_at_589_nm": 0.368, "abbe_number": null, "onset_of_direct_absorption_at_1_per_μm_eV": 1.99, "onset_above_band_gap_eV": 0.03, "onset_of_direct_absorption_at_10_per_μm_eV": 4.7, "direct_absorption_at_589_nm_per_μm": 3.7, "efficiency_of_an_ideal_solar_cell_0.5_μm_thick_by_direct_absorption_percent": 18.5}, "ground_state": {"method": "r²SCAN+rVV10", "program": "our DFT code", "energy_above_hull_meV_per_atom": 0, "magnetic_order_without_4f_moments": "ferromagnetic", "kind_of_order_is_decided_in_this_method": false}, "notes_on_the_results": {"notes": ["Every transition is moved up by 1.28 eV, which makes the least direct gap 1.97 eV, as in HSE06. That is also its band gap, to within 0.02 eV.", "The transition across r²SCAN+rVV10's least direct gap, at the zone-boundary point k = (0, 1, 0), is weak: its Kane energy 2|p|²/m is 0.03 eV, as a mean over polarisations. The first transition at that point whose mean Kane energy is 1 eV or more lies 2.69 eV higher.", "Some polarisation reaches 1 per μm at 1.98 eV, and at 2.56 eV all of them do, a spread of 0.58 eV. The first polarisation lies at 6° from a and the last nearly perpendicular to the ab plane, 80° apart. In between, the strongest absorption falls back to 1.9 per μm, at 2.41 eV.", "Up to 9 eV, the mean ε₂, smoothed by 0.1 eV, has peaks of 0.97 at 2.2 eV, 5.5 at 5.1 eV, 5.5 at 5.7 eV and 7.1 at 8.6 eV.", "Light of 589 nm lies above the direct gap, so the index there is the real part of a complex one, which we haven't tested and which can change fast with the wavelength. The mean index doesn't rise from 656 nm to 486, where it is 2.24 and 2.13, so it has no Abbe number.", "Sunlight (AM1.5G) offers 15.6 mA/cm² above the band gap of 1.96 eV, of which a film 500 nm thick on a mirror, with no reflection at its front, absorbs 12.1. With only the radiative loss of a perfect absorber with that gap, a film's efficiency would be 18.5%. That is as uncertain as the absorption near the edge.", "The shift exceeds the gap that it corrects, so the strength of the absorption near the edge is uncertain. Where that absorption is strong, the index is uncertain too, even at long wavelengths. In a magnet one shift for all transitions is crude, and those within an ion's own shell, which colour many such crystals, are missing. With Pa, spin–orbit coupling could lower the edge by anything from almost nothing to about 1.2 eV, and no value from this spectrum is corrected for that. If p, d or f levels of Pa form a band edge, spin–orbit coupling mixes them, which can brighten a weak or forbidden transition, though not one that parity forbids, and can shrink the spread between polarisations. The 4f electrons of Er are held in the core, so every transition from or to them is missing, and the real crystal can absorb light below these onsets. r²SCAN+rVV10 misplaces the f levels of Pa, so the transitions from or to them are unreliable.", "The remaining notes are on the crystal's structure and ground state.", "The ground state's moments on protactinium are the spins alone, without the orbital moments that spin–orbit coupling brings. The real moments on protactinium, and their order, may be quite different, or they may vanish.", "The magnetic order is undecided, since the lowest states are too close to rank with confidence."]}, "run_times": {"this_property": ["Our DFT code, HSE06 single point with band energies, 2 runs (11 atoms, 3×3×3 k-mesh, bands at 5 k-points, spin-polarised): 4.5 to 5.0 min each on 16 vCPUs (Intel Xeon).", "Our DFT code, PBEsol+U single point, 3 runs (11 atoms, 12 k-points, spin-polarised): 19 s to 1.8 min each on 4 vCPUs (Intel Xeon), summing to 3.1 min.", "Our DFT code, PBEsol+U search for the lowest filling of the orbitals (11 atoms, 12 k-points, spin-polarised, light settings): 2.2 min on 4 vCPUs (Intel Xeon).", "Our DFT code, r²SCAN+rVV10 single point with independent-particle optics, 2 runs (11 atoms, 144 k-points, spin-polarised): 76 s (1 k-point for the optics, 40 empty bands) and 3.8 min (82 empty bands, k·p interpolation between the k-points) on 16 vCPUs.", "Together these used 4.2 vCPU-hours."]}}